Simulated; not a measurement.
{"material": "amorphous SiO₂/largely crystalline HfO₂ with an oxide layer of 75% Dy and 25% Ca", "family": "dipole layers between amorphous silica and largely crystalline hafnia", "design": {"dopant": "Ca", "codopant": "Dy", "share": 75}, "added_cations_1e14_per_cm2": {"Ca": 1.81, "Dy": 5.44}, "method": "Learned potentials made this structure. NEP89 quenched the two films, and PET-MAD relaxed them, and then, with every mass set to 25 u, melted the middle of the stack at 5000 K, held it at 3200 K for 4.5 ps, cooled it to 1400 K in 9 ps and then to 100 K, and relaxed it. r²SCAN in our DFT code at 500 eV (PAW, Γ point, dipole correction) then relaxed it for up to 12 steps, towards 0.12 eV/Å. Atoms tagged 0 stayed where the potentials put them, and those tagged 2 moved as one body. The undoped stacks' and crystalline oxides' values were calculated beforehand in our DFT code, with the same PAW files. A threshold shift is the vacuum step of a blank, which is the same stack with a layer of HfO₂, less this stack's. The learned potential is poor for open 4f shells, so it melted Y in place of Dy, and only the DFT relaxation tells the two apart. There Dy is trivalent, with its 4f electrons held in the core, so their levels are left out of the gap.", "check_against_measurements": "This method missed its check: for six elements, differences between mean shifts were 0.32 V off, where 0.25 was allowed and predicting no change gives 0.44. That supports a large change's direction, and not its size. The other quantities are unchecked. No measured shift was compared for Ca. Measured with Dy alone, in other stacks: about −0.25 V from a 1 nm cap, of which an unknown share reached the interface (Van Elshocht et al., Journal of Vacuum Science and Technology B 27, 209, 2009).", "limits": "There is no silicon channel, gate metal or fixed charge, and the layer was put at the interface by hand. The potentials have no explicit long-range electrostatics. PET-MAD's energies favour large dipoles more than r²SCAN's do, so it probably exaggerates differences between layers. The slab's free faces can set its gap. The melt's height is fixed by an assumed volume for each oxide, which the added thickness mostly repeats.", "note": "This is one small glass. Its step scatters from glass to glass by 0.6 to 1.2 V, depending on the layer, so only the mean of many is a prediction. A state's shares are as our DFT code divides it among the atoms, and another division would give other shares.", "caution": "Some of these results are doubtful; see the notes after them.", "zero_of_the_shifts": "The blank only adds HfO₂ to HfO₂, which should shift nothing, yet its vacuum step lies 0.26 ± 0.05 V from that of the stack with no layer, for an unknown cause. So the zero of these shifts is unsure by about that much, and those from the blank were mostly more negative than the measured ones.", "threshold_shift_of_all_cells_V": {"mean": -0.595, "standard_error": 0.078, "cells": 128, "mean_from_the_stack_with_no_layer": -0.33}, "r2SCAN": {"vacuum_step_hafnia_less_silica_eV": -2.302, "slab_gap_eV": 3.877, "highest_filled_state_shares": {"Si": 0.04, "O": 0.95, "Hf": 0.0, "Dy": 0.02, "Ca": 0.0}, "lowest_empty_state_shares": {"Si": 0.0, "O": 0.4, "Hf": 0.6, "Dy": 0.0, "Ca": 0.0}, "threshold_shift_V": 0.369, "largest_force_left_eV_per_angstrom": 0.116, "dopants": {"Ca": {"effective_coordination_number": 4.71, "oxygen_bond_angstrom": 2.351, "share_of_its_oxygens_on_Si": 0.22, "share_of_its_oxygens_on_Hf": 0.89}, "Dy": {"effective_coordination_number": 4.79, "oxygen_bond_angstrom": 2.24, "share_of_its_oxygens_on_Si": 0.44, "share_of_its_oxygens_on_Hf": 0.63}}, "Si_O_Si_bridges": 40, "oxygens_on_one_Si": 16, "O_O_bonds": 0}, "structure_from_the_learned_potentials": {"cell_angstrom": [10.5, 10.5, 29.0], "elements": "Si O O O O Si Si O O O Si O Si O O Si Si O Si Si O O O O O O O Si O O Si O O O O O O O Si O Si Si O O Si O Si O O O O Si O O O O Si O O O Si O O Si O O Si O O Si Si Si O Hf Hf O O O O O O O O Hf O Hf O O O O O Hf O Hf O Hf O O O O O Hf Hf O O Hf Hf O O O O O Hf Hf O O O O Hf Hf O O O O Hf Hf O O O O Hf Hf O O Hf Hf O Hf Hf O O O Hf O Dy O O Dy O O O Ca O O Dy Ca Dy O O O Dy Dy O", "tags": "0000010110110111001010101011001011000011011001010110110111100001101001002212221211111122212121211221211122121112221111221221121112222221122122111111111111111111111", "positions_angstrom": [[2.89, 8.423, 5.91], [7.888, 6.806, 6.258], [8.286, 2.009, 7.236], [9.665, 8.575, 5.762], [4.387, 8.602, 5.334], [10.392, 0.922, 12.742], [6.776, 9.222, 8.791], [3.798, 3.043, 10.254], [4.648, 8.284, 15.496], [8.072, 8.752, 7.927], [0.824, 7.002, 14.056], [8.822, 3.906, 10.312], [1.938, 3.24, 6.977], [7.143, 0.056, 9.611], [2.837, 2.782, 14.354], [7.787, 4.636, 9.345], [1.843, 8.073, 8.451], [3.144, 2.26, 6.497], [7.004, 6.999, 10.918], [1.388, 6.0, 6.451], [7.099, 1.978, 11.422], [4.971, 0.527, 5.744], [5.124, 2.959, 15.801], [1.742, 9.541, 5.552], [6.774, 5.624, 10.102], [8.966, 5.626, 8.446], [5.272, 3.363, 13.22], [2.221, 1.354, 14.813], [0.643, 9.047, 7.91], [0.4, 2.81, 6.672], [0.916, 1.316, 9.973], [2.182, 4.626, 6.214], [7.193, 0.84, 14.567], [1.245, 0.778, 13.654], [7.006, 9.18, 5.499], [5.868, 2.868, 6.189], [1.496, 6.551, 7.983], [10.315, 5.756, 6.154], [2.131, 6.768, 11.276], [6.401, 8.13, 9.923], [8.16, 8.385, 6.333], [6.488, 0.588, 11.003], [6.774, 10.035, 12.236], [10.125, 0.452, 6.282], [8.85, 5.644, 6.822], [1.147, 2.81, 10.747], [0.329, 9.528, 6.372], [1.925, 7.877, 10.069], [4.987, 1.571, 8.248], [0.311, 0.474, 11.21], [0.891, 6.622, 12.399], [9.874, 1.693, 7.254], [2.467, 0.933, 9.492], [4.864, 0.646, 10.697], [2.157, 7.042, 5.474], [8.508, 7.091, 11.526], [7.672, 10.081, 13.599], [2.024, 5.201, 10.669], [3.452, 0.361, 15.227], [5.635, 9.435, 7.664], [4.702, 1.822, 6.656], [6.578, 3.609, 8.55], [3.113, 8.473, 7.527], [4.3, 3.508, 14.459], [9.779, 2.413, 12.866], [1.97, 3.516, 8.562], [2.355, 3.735, 10.086], [10.328, 1.296, 8.738], [8.047, 4.34, 6.358], [4.043, 1.522, 9.628], [7.188, 3.207, 7.08], [5.518, 9.542, 6.051], [3.472, 2.133, 21.838], [10.472, 0.662, 23.231], [1.428, 5.7, 16.896], [6.968, 2.132, 21.843], [5.217, 4.62, 23.608], [5.223, 7.061, 23.659], [7.25, 9.765, 17.242], [5.224, 9.869, 23.604], [5.07, 8.869, 20.008], [1.877, 8.171, 14.473], [8.701, 3.369, 20.038], [3.764, 0.279, 19.525], [9.77, 7.311, 14.343], [10.381, 4.459, 19.523], [10.469, 4.66, 21.651], [10.466, 7.384, 21.846], [10.477, 9.911, 21.647], [8.5, 4.782, 13.227], [1.724, 9.866, 23.602], [3.672, 4.114, 19.469], [3.469, 4.661, 21.652], [1.538, 2.164, 18.029], [10.47, 2.135, 21.845], [6.959, 5.804, 19.665], [1.307, 6.002, 19.251], [3.47, 7.381, 21.848], [8.718, 4.62, 23.606], [8.869, 8.701, 20.048], [6.974, 7.38, 21.84], [2.978, 8.967, 15.993], [10.396, 7.557, 19.065], [10.198, 6.722, 17.252], [1.724, 1.808, 23.654], [3.473, 0.662, 23.229], [8.024, 6.704, 13.525], [8.716, 7.064, 23.666], [9.084, 6.02, 19.678], [2.433, 7.426, 17.204], [6.883, 4.456, 18.27], [3.476, 9.906, 21.648], [6.97, 5.914, 23.235], [8.718, 3.25, 22.133], [5.365, 3.202, 20.063], [1.73, 0.682, 19.521], [4.856, 5.874, 19.63], [4.092, 5.092, 14.832], [6.969, 0.664, 23.234], [8.72, 8.5, 22.131], [7.354, 2.033, 17.21], [1.718, 4.616, 23.607], [8.724, 9.873, 23.599], [1.553, 8.499, 20.017], [7.122, 2.351, 19.114], [1.719, 8.497, 22.13], [3.57, 9.685, 17.921], [5.717, 0.716, 18.978], [3.354, 4.861, 17.642], [5.218, 1.813, 23.661], [5.219, 3.252, 22.133], [5.223, 8.498, 22.132], [1.714, 7.059, 23.66], [6.971, 9.91, 21.65], [10.465, 5.912, 23.236], [6.981, 9.466, 19.227], [1.712, 3.444, 19.982], [1.721, 3.25, 22.131], [3.467, 5.912, 23.238], [0.59, 3.971, 17.635], [8.718, 1.813, 23.66], [6.971, 4.658, 21.652], [10.224, 0.047, 19.622], [10.222, 9.398, 18.008], [4.656, 6.925, 13.796], [1.308, 1.438, 16.172], [1.23, 5.677, 14.918], [7.357, 2.866, 13.256], [6.793, 6.172, 15.178], [3.544, 2.165, 18.524], [8.228, 0.64, 19.589], [8.083, 7.746, 16.465], [10.173, 1.674, 18.43], [9.27, 10.382, 13.308], [5.754, 0.796, 16.397], [9.1, 0.677, 16.69], [10.125, 4.368, 11.85], [3.456, 7.023, 12.057], [7.535, 8.672, 14.343], [6.241, 6.895, 12.367], [5.526, 5.01, 16.592], [3.38, 7.517, 19.174], [6.972, 7.426, 18.549]]}, "structure_after_r2SCAN": {"cell_angstrom": [10.5, 10.5, 29.0], "elements": "Si O O O O Si Si O O O Si O Si O O Si Si O Si Si O O O O O O O Si O O Si O O O O O O O Si O Si Si O O Si O Si O O O O Si O O O O Si O O O Si O O Si O O Si O O Si Si Si O Hf Hf O O O O O O O O Hf O Hf O O O O O Hf O Hf O Hf O O O O O Hf Hf O O Hf Hf O O O O O Hf Hf O O O O Hf Hf O O O O Hf Hf O O O O Hf Hf O O Hf Hf O Hf Hf O O O Hf O Dy O O Dy O O O Ca O O Dy Ca Dy O O O Dy Dy O", "tags": "0000010110110111001010101011001011000011011001010110110111100001101001002212221211111122212121211221211122121112221111221221121112222221122122111111111111111111111", "positions_angstrom": [[2.89, 8.423, 5.91], [7.888, 6.806, 6.258], [8.286, 2.009, 7.236], [9.665, 8.575, 5.762], [4.387, 8.602, 5.334], [10.332, 1.036, 12.696], [6.776, 9.222, 8.791], [3.805, 3.042, 10.245], [4.623, 8.764, 15.357], [8.072, 8.752, 7.927], [0.812, 7.18, 13.874], [8.76, 3.968, 10.381], [1.938, 3.24, 6.977], [7.143, 0.072, 9.575], [2.797, 3.015, 13.892], [7.766, 4.652, 9.336], [1.843, 8.073, 8.451], [3.144, 2.26, 6.497], [6.997, 7.008, 10.868], [1.388, 6.0, 6.451], [7.078, 2.012, 11.339], [4.971, 0.527, 5.744], [4.928, 3.2, 15.532], [1.742, 9.541, 5.552], [6.726, 5.649, 10.048], [8.966, 5.626, 8.446], [5.291, 3.637, 12.976], [2.158, 1.713, 14.627], [0.643, 9.047, 7.91], [0.4, 2.81, 6.672], [0.906, 1.359, 9.968], [2.182, 4.626, 6.214], [7.107, 1.016, 14.443], [1.173, 0.907, 13.622], [7.006, 9.18, 5.499], [5.868, 2.868, 6.189], [1.496, 6.551, 7.983], [10.315, 5.756, 6.154], [2.204, 6.807, 11.212], [6.376, 8.151, 9.916], [8.16, 8.385, 6.333], [6.463, 0.624, 10.936], [6.729, 10.081, 12.175], [10.125, 0.452, 6.282], [8.85, 5.644, 6.822], [1.14, 2.862, 10.737], [0.329, 9.528, 6.372], [1.95, 7.928, 10.049], [4.987, 1.571, 8.248], [0.268, 0.533, 11.199], [0.93, 6.687, 12.276], [9.874, 1.693, 7.254], [2.448, 0.947, 9.494], [4.838, 0.641, 10.675], [2.157, 7.042, 5.474], [8.508, 7.082, 11.459], [7.606, 10.215, 13.532], [2.108, 5.238, 10.634], [3.338, 0.708, 15.146], [5.635, 9.435, 7.664], [4.702, 1.822, 6.656], [6.578, 3.609, 8.55], [3.113, 8.473, 7.527], [4.228, 3.784, 14.133], [9.738, 2.534, 12.804], [1.97, 3.516, 8.562], [2.374, 3.756, 10.075], [10.328, 1.296, 8.738], [8.047, 4.34, 6.358], [4.025, 1.528, 9.611], [7.188, 3.207, 7.08], [5.518, 9.542, 6.051], [3.206, 2.577, 21.636], [10.205, 1.106, 23.029], [1.201, 6.034, 16.755], [6.701, 2.576, 21.64], [4.951, 5.064, 23.406], [4.956, 7.505, 23.457], [7.027, 10.105, 17.093], [4.957, 10.313, 23.402], [4.804, 9.266, 19.828], [1.898, 8.332, 14.269], [8.454, 3.766, 19.834], [3.474, 0.66, 19.316], [9.77, 7.554, 14.092], [10.09, 4.895, 19.334], [10.202, 5.104, 21.449], [10.2, 7.828, 21.644], [10.211, 10.356, 21.445], [8.54, 4.903, 13.266], [1.458, 10.311, 23.4], [3.397, 4.462, 19.269], [3.203, 5.105, 21.45], [1.292, 2.643, 17.837], [10.204, 2.579, 21.643], [6.682, 6.149, 19.458], [1.084, 6.431, 19.044], [3.204, 7.826, 21.646], [8.452, 5.064, 23.404], [8.621, 9.133, 19.847], [6.708, 7.824, 21.637], [2.876, 9.257, 15.795], [10.143, 7.973, 18.876], [10.002, 7.139, 17.067], [1.458, 2.252, 23.452], [3.206, 1.106, 23.027], [8.012, 6.81, 13.473], [8.45, 7.508, 23.464], [8.802, 6.448, 19.474], [2.448, 7.634, 16.957], [6.706, 4.827, 18.048], [3.21, 10.35, 21.445], [6.704, 6.358, 23.033], [8.452, 3.694, 21.931], [5.141, 3.633, 19.859], [1.465, 1.116, 19.33], [4.558, 6.213, 19.246], [4.0, 5.356, 14.547], [6.703, 1.108, 23.031], [8.453, 8.944, 21.928], [7.09, 2.377, 16.99], [1.451, 5.06, 23.405], [8.458, 10.317, 23.396], [1.285, 8.94, 19.82], [6.873, 2.718, 18.883], [1.453, 8.942, 21.928], [3.259, 10.008, 17.752], [5.458, 1.092, 18.752], [2.963, 4.938, 17.384], [4.952, 2.257, 23.459], [4.953, 3.696, 21.931], [4.957, 8.942, 21.93], [1.448, 7.503, 23.458], [6.704, 10.354, 21.448], [10.199, 6.356, 23.034], [6.725, 9.869, 19.06], [1.424, 3.86, 19.785], [1.454, 3.694, 21.929], [3.201, 6.356, 23.036], [0.207, 4.385, 17.475], [8.452, 2.257, 23.458], [6.705, 5.102, 21.449], [9.996, 0.457, 19.382], [9.997, 9.77, 17.8], [4.686, 7.256, 13.722], [1.285, 2.076, 15.944], [1.111, 5.872, 14.794], [7.33, 3.028, 13.102], [6.619, 6.376, 15.091], [3.305, 2.516, 18.4], [7.986, 1.058, 19.389], [7.756, 8.021, 16.398], [9.945, 1.996, 18.094], [9.203, 10.522, 13.286], [5.528, 1.052, 16.178], [8.818, 0.994, 16.43], [10.141, 4.491, 11.83], [3.522, 7.117, 11.974], [7.457, 8.814, 14.287], [6.251, 6.956, 12.319], [5.264, 5.193, 16.408], [3.124, 7.93, 19.002], [6.693, 7.822, 18.448]]}, "notes_on_the_results": {"known_limit": "Where our DFT code holds a lanthanide's 4f shell in the core, it uses pslibrary's PAW files with an added f projector. That projector was set by agreement with VASP, so a repeat in VASP isn't wholly independent. "}, "run_times": ["melt and quench of 2 cells with the learned potential PET-MAD, 64 runs (163 atoms): 2,611 to 8,496 s each on 4 vCPUs (AMD EPYC, Intel Xeon).", "r²SCAN relaxation in our DFT code, 128 runs (163 atoms): 133 to 1,072 s each on 16 vCPUs (AMD EPYC, Intel Xeon).", "HSE06 single point in our DFT code, 4 runs (163 atoms): 507 to 1,267 s each on 16 vCPUs (AMD EPYC, Intel Xeon)."]}